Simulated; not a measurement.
{"formula": "Ta4Nb2C5", "space_group": "C2/m", "property": "electric field gradients and quadrupole couplings", "method": {"name": "r²SCAN", "program": "dft", "known_error": "In our tests on 74 crystals, 83 quadrupole couplings of various elements lay typically 10% from the measured ones, and within 25% four times in five, though small ones can be far off."}, "notes": ["The gradients are for atoms at rest. Vzz is the tensor's principal value of largest size. A coupling is the size of eQVzz/h, for the isotope's tabulated quadrupole moment Q (Stone, IAEA, INDC(NDS)-0833, 2021). A site's number counts its element's sites in the structure's order.", "Spin–orbit coupling is left out, which can move the gradients at and beside Ta. In our tests it moved some heavy elements' by next to nothing, and Bi's in Bi₂Se₃ by over half."], "caution": "Some of these results are doubtful; see the notes after them.", "structure": {"cell": {"a": 5.46, "b": 9.441, "c": 5.452, "beta": 109.44}, "sites": [["Ta", "8j", 0.242, 0.1741, 0.247], ["Nb", "4i", 0.239, 0, 0.7603], ["C", "2a", 0, 0, 0], ["C", "4g", 0, 0.3306, 0], ["C", "4h", 0, 0.1668, 0.5]], "relaxed_in": "r²SCAN", "starting_structure": "a calculated one, made by putting other elements into a structure from the Materials Project or the Crystallography Open Database and relaxing it with the learned potential PET-OMat"}, "values": {"sites": {"Ta": {"Vzz_1e21_V_per_m2": 14.6, "asymmetry": 0.11, "isotope": "181Ta", "quadrupole_coupling_size_MHz": 1120, "highest_NQR_line_MHz": 240}, "Nb": {"Vzz_1e21_V_per_m2": 4.24, "asymmetry": 0.49, "Vzz_axis": "towards a neighbouring C", "isotope": "93Nb", "quadrupole_coupling_size_MHz": 32.8, "highest_NQR_line_MHz": 5.36}, "C1": {"Vzz_1e21_V_per_m2": 0.3, "asymmetry": 0.94}, "C2": {"Vzz_1e21_V_per_m2": 0.17, "asymmetry": 0.21}, "C3": {"Vzz_1e21_V_per_m2": -0.25, "asymmetry": 0.73}}}, "ground_state": {"method": "r²SCAN", "program": "dft", "energy_above_hull_meV_per_atom": 5, "magnetic_order": "none"}, "notes_on_the_results": {"notes": ["By Löwdin's projections, Nb's d orbitals hold 4.04 electrons, and dxy + dx²−y² − (dxz + dyz)/2 − dz² is −0.11, with z along the axis of Vzz. These counts move charge from anions to cations, so they compare only between sites with like neighbours, and to about 0.03 electron. A positive imbalance makes Vzz more positive, but uneven p orbitals, which aren't counted, often outweigh it.", "At Ta, C1, C2 and C3, a coarser mesh of k-points may change the gradient by up to a quarter, or by 0.04 × 10²¹ V/m² where it is small.", "Where the asymmetry is near 1, Vzz's sign and axis say little."]}, "run_times": {"this_property": ["r²SCAN single point with electric field gradients, 2 runs (11 atoms): 12 s (1,470 k-points) and 12 s (9×9×9 k-mesh) on 16 vCPUs (AMD EPYC).", "r²SCAN single point (11 atoms, 9×9×9 k-mesh): 12 s on 16 vCPUs (AMD EPYC).", "Together these used 9.6 vCPU-minutes."]}}